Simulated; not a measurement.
{"reaction": "AlMe2Cl + H2O → AlMe2(OH) + HCl", "what": "Exchange of Cl in chlorodimethylaluminium (DMAC) with H2O, in the gas", "ligands": {"Me": "methyl", "OH": "hydroxo"}, "about": "Each species is calculated as one uncharged molecule in vacuum, in its lowest form found, whatever its form in a real solid, liquid or vapour. Molecules are chosen to fill series, and some have never been made.", "series": ["Exchange of Cl in MMe2Cl with H2O, in the gas", "Exchange of X in AlMe2X with H2O, in the gas", "Exchange of Cl in AlClZ2 with H2O, in the gas", "Exchange of Cl in AlMe2Cl with a co-reactant, in the gas"], "method": {"program": "The DFT code, in Gaussian basis sets, with all electrons and scalar relativity (X2C).", "structures": "Shapes, conformers and spins were searched with the learned potential OrbMol-v2. The lowest few of each spin were then relaxed in PBE0-D3(BJ), which also gave the harmonic vibrations. That used x2c-TZVPPall on C and H, and the energies' basis on other atoms.", "energies": "Single points on those structures, each with a search for lower electronic states, in x2c-TZVPPall (quadruple zeta from K on) with added diffuse functions, and with no counterpoise correction. Open shells are unrestricted, and so is a singlet where that lowers it. Each species has the spin that is lowest in ωB97M-V, which is the main method. ωB97M(2) is a double hybrid.", "CCSD(T)": "On restricted Hartree–Fock orbitals, in x2c-TZVPPall, plus MP2's change on going to x2c-QZVPPall with added diffuse functions. Hf to Hg instead have cc-pwCVTZ-PP and cc-pwCVQZ-PP, with core potentials. The valence is correlated, with any shells just under it, and the rest is frozen. It isn't extrapolated to a complete basis.", "thermal_terms": "An ideal gas at 1 bar, of rigid rotors with PBE0-D3(BJ)'s unscaled harmonic vibrations. The entropy of modes under about 100 cm⁻¹ is damped by Grimme's formula. Only one conformer counts, so entropies and free energies of floppy molecules are rough. All the methods share these terms, and the spin–orbit shift.", "charges_and_bond_orders": "Intrinsic charges and spin populations come from the DFT code's own form of intrinsic atomic orbitals, and bond orders are Wiberg–Mayer indices in similar orbitals.", "spin_orbit_coupling": "Only degenerate radicals' first-order lowering is counted, from their PBE0 orbitals, or for a free atom from the DFT code's built-in PBE atom."}, "check_against_measurements": "This reaction counts as unchecked, as the check had too few cases like it. On 30 measured exchange enthalpies (nearly all the mean, per ligand, of replacing all of a centre's halides, methyls or hydrides with HF or water), ωB97M-V is off by a mean of 5 kJ/mol (11%), and passes the marks that were set beforehand.", "check_of_the_search": "Of 139 random reactions that were searched again, with 2.5 times the effort and other random starts, 0 of 263 species and 2 of 32 saddles came out over 4 kJ/mol lower. The largest fall in a barrier was 41 kJ/mol (13%). The reaction enthalpies moved by a mean of 0.1 kJ/mol (0.04%). That leaves out 1 whose repeat hadn't ended.", "products_less_reactants": {"enthalpy_at_298_K_kJ_per_mol": {"ωB97M-V": 29.1, "PBE0-D3(BJ)": 34.3, "r²SCAN-D4": 29.2, "ωB97M(2)": 28.4, "CCSD(T)": 27.2}, "agreement": "The 5 values agree on its sign. They span 7 kJ/mol, or 24% of ωB97M-V's.", "its_parts_kJ_per_mol": {"ωB97M-V electronic energy": 36.5, "spin–orbit shift": 0.0, "PBE0-D3(BJ) zero-point energy": -6.8, "heating to 298 K": -0.7}, "PBE0-D3(BJ)_entropy_at_298_K_J_per_mol_K": -1, "ωB97M-V_Gibbs_energy_at_1_bar_kJ_per_mol": {"298 K": 29, "500 K": 29, "700 K": 28}, "D3(BJ)_dispersion's_part_of_PBE0's_value_kJ_per_mol": 1.6}, "barrier": {"path": "One step, in the reactant's spin, in which one molecule of the co-reactant binds to the centre, and passes a hydrogen to the leaving ligand's donor atom. No other mechanism was searched, and one may be faster. Any complex of the two reactants isn't calculated here. Where a Lewis acid meets a base such as NH3 or H2O, the barrier from their complex can be higher by 100 kJ/mol or more.", "search": "It's the lowest found in 16 tries with the learned potential OrbMol-v2, refined in ωB97M-V. Only the potential's own saddle, which lies close by, was followed downhill to both sides. ", "check_against_measurements": "This kind of step is unchecked, as the check had no such case. A check on 9 measured activation energies (of β-hydride elimination from alkyls of B, Al and Ga, and of the decay of SiH4, Si2H6 and GeH4) missed its marks, as only 5 gave a saddle in PBE0. With ωB97M-V added for such saddles, 9 of the same cases give one, and ωB97M-V is off by a mean of 10 kJ/mol (6.3%), and most on Si2H6, whose saddle lies under its products. Its changes between like molecules are 83% off, and too few are clear for a verdict.", "notes": ["PBE0-D3(BJ) gave no saddle here that could be followed down to both sides, so for this barrier the structures and vibrations of the saddle and the reactants are ωB97M-V's.", "The saddle lies below the separate reactants, which first bind to each other.", "In enthalpy the saddle lies below the separate products, so parting those takes more than this barrier."], "from_the_separate_reactants_to_the_saddle_without_tunnelling": {"enthalpy_at_298_K_kJ_per_mol": {"ωB97M-V": -1.2, "PBE0-D3(BJ)": -3.5, "r²SCAN-D4": -11.0, "ωB97M(2)": 1.3, "CCSD(T)": 1.0}, "agreement": "The 5 values leave its sign open, as at least one is within 4 kJ/mol of zero. They span 12 kJ/mol.", "its_parts_kJ_per_mol": {"ωB97M-V electronic energy": 6.9, "spin–orbit shift": 0.0, "ωB97M-V zero-point energy": -2.6, "heating to 298 K": -5.4}, "ωB97M-V_entropy_at_298_K_J_per_mol_K": -148, "ωB97M-V_Gibbs_energy_at_1_bar_kJ_per_mol": {"298 K": 43, "500 K": 73, "700 K": 103}, "D3(BJ)_dispersion's_part_of_PBE0's_value_kJ_per_mol": -6.4}, "saddle_in_ωB97M-V_with_PBE0's_charges_and_orders": {"imaginary_wavenumber_cm⁻¹": 162, "breaking": [{"bond": "O–H", "length_Å": 1.609, "order": 0.17}, {"bond": "Al–Cl", "length_Å": 2.668, "order": 0.27}], "forming": [{"bond": "Cl–H", "length_Å": 1.358, "order": 0.73}, {"bond": "Al–O", "length_Å": 1.776, "order": 0.61}], "moving_hydrogen's_intrinsic_charge_e": 0.28, "centre's_intrinsic_charge_e": 1.23, "atoms_Å": "Al 0.000 0.000 0.000; C -1.744 -0.051 -0.845; H -2.220 -1.025 -0.724; H -1.680 0.159 -1.914; H -2.416 0.696 -0.413; C 1.333 1.405 -0.179; H 1.081 2.272 0.437; H 1.402 1.761 -1.209; H 2.328 1.072 0.121; Cl 1.120 -2.198 -1.015; O 0.181 -1.088 1.392; H 0.817 -2.088 0.303; H 0.766 -0.876 2.119"}}, "rates": {"method": "Transition-state theory for this one path, with no tunnelling or recrossing, for a free precursor molecule in 100 Pa of the co-reactant. It's capped where the step or its reverse would outrun the collisions of hard spheres 5 Å across. Where the two bind by over about 90 kJ/mol, most of the precursor can be held as their complex, and reacts more slowly than this. It's the forward rate alone, in the high-pressure limit, so a small molecule at a reactor's pressure can be far slower, and a surface far faster. The rates aren't checked against measurements, and an error of 10 kJ/mol changes one 8-fold at 300 °C. The methods share their entropies, whose error can be tenfold too, and isn't in the spread.", "200 °C": {"log10_of_the_rate_per_s": {"ωB97M-V": 2.4, "PBE0-D3(BJ)": 2.6, "r²SCAN-D4": 3.4, "ωB97M(2)": 2.1, "CCSD(T)": 2.1}, "spread_across_methods_in_powers_of_ten": 1.4, "in_ωB97M-V": {"set_by": "the saddle", "ΔH_kJ_per_mol": -1, "log10_of_the_prefactor_of_exp(−ΔH/RT)_per_s": 2.3}}, "300 °C": {"log10_of_the_rate_per_s": {"ωB97M-V": 2.4, "PBE0-D3(BJ)": 2.6, "r²SCAN-D4": 3.3, "ωB97M(2)": 2.2, "CCSD(T)": 2.2}, "spread_across_methods_in_powers_of_ten": 1.1, "in_ωB97M-V": {"set_by": "the saddle", "ΔH_kJ_per_mol": 0, "log10_of_the_prefactor_of_exp(−ΔH/RT)_per_s": 2.4}}, "400 °C": {"log10_of_the_rate_per_s": {"ωB97M-V": 2.5, "PBE0-D3(BJ)": 2.7, "r²SCAN-D4": 3.3, "ωB97M(2)": 2.3, "CCSD(T)": 2.3}, "spread_across_methods_in_powers_of_ten": 0.9, "in_ωB97M-V": {"set_by": "the saddle", "ΔH_kJ_per_mol": 1, "log10_of_the_prefactor_of_exp(−ΔH/RT)_per_s": 2.6}}}, "species": [{"species": "AlMe2Cl", "name": "chlorodimethylaluminium (DMAC)", "formula": "C2H6AlCl", "spin": "singlet", "starts_relaxed": {"by the learned potential": 16, "by DFT, until clearly higher": 1}, "in_PBE0-D3(BJ)": {"bonds_to_the_centre": [{"ligand": "Me", "count": 2, "distances_Å": {"Al–C": 1.941}, "bond_order": 0.83, "relaxed_force_constant_N_per_m": 238, "ligand's_intrinsic_charge_e": -0.37}, {"ligand": "Cl", "count": 1, "distances_Å": {"Al–Cl": 2.114}, "bond_order": 0.94, "relaxed_force_constant_N_per_m": 235, "ligand's_intrinsic_charge_e": -0.39}], "angles_degrees": {"C–Al–C": [128], "C–Al–Cl": [116]}, "centre's_charge_e": {"intrinsic": 1.14, "Bader": 2.31}, "dipole_moment_D": 2.12, "highest_filled_level_eV": -7.92, "orbital_gap_eV": 7.22, "zero_point_energy_kJ_per_mol": 189.9, "entropy_at_298_K_J_per_mol_K": 350, "strongest_harmonic_infrared_bands_[cm⁻¹,km/mol]": [[454, 36], [693, 64], [722, 99], [748, 165], [1220, 48]], "atoms_Å": "Al 0.000 0.000 0.000; C -1.931 0.052 -0.186; H -2.400 -0.671 0.487; H -2.225 -0.234 -1.200; H -2.353 1.036 0.026; C 1.180 1.457 0.505; H 0.649 2.398 0.658; H 1.944 1.617 -0.261; H 1.714 1.215 1.428; Cl 0.928 -1.859 -0.391"}}, {"species": "H2O", "name": "water", "formula": "H2O", "smiles": "O", "spin": "singlet"}, {"species": "AlMe2(OH)", "name": "hydroxodimethylaluminium", "formula": "C2H7AlO", "spin": "singlet", "starts_relaxed": {"by the learned potential": 24, "by DFT, until clearly higher": 1}, "in_PBE0-D3(BJ)": {"bonds_to_the_centre": [{"ligand": "Me", "count": 2, "distances_Å": {"Al–C": 1.945}, "bond_order": 0.82, "relaxed_force_constant_N_per_m": 237, "ligand's_intrinsic_charge_e": -0.39}, {"ligand": "OH", "count": 1, "distances_Å": {"Al–O": 1.705}, "bond_order": 0.83, "relaxed_force_constant_N_per_m": 384, "ligand's_intrinsic_charge_e": -0.51}], "angles_degrees": {"C–Al–C": [125], "C–Al–O": [115, 120]}, "centre's_charge_e": {"intrinsic": 1.29, "Bader": 2.36}, "dipole_moment_D": 1.3, "highest_filled_level_eV": -7.65, "orbital_gap_eV": 7.13, "zero_point_energy_kJ_per_mol": 221.9, "entropy_at_298_K_J_per_mol_K": 351, "strongest_harmonic_infrared_bands_[cm⁻¹,km/mol]": [[384, 100], [595, 86], [690, 71], [736, 205], [862, 154]], "atoms_Å": "Al 0.000 0.000 0.000; C 0.420 -0.835 -1.705; H -0.426 -1.391 -2.116; H 1.241 -1.550 -1.586; H 0.743 -0.100 -2.446; C -1.256 -0.716 1.313; H -1.785 0.070 1.856; H -2.001 -1.369 0.853; H -0.727 -1.316 2.061; O 0.852 1.438 0.336; H 0.747 1.933 1.144"}}, {"species": "HCl", "name": "hydrogen chloride", "formula": "HCl", "smiles": "Cl", "spin": "singlet"}], "run_times": ["search over shapes, conformers and spins, with the learned potential OrbMol-v2, 4 runs (2 to 11 atoms): 9 to 36 s each on 4 vCPUs (AMD EPYC).", "PBE0-D3(BJ) relaxations and vibrations, in the DFT code, 4 runs (2 to 11 atoms): 4 to 28 s each on 4 vCPUs (AMD EPYC).", "single points in four functionals, with PBE0's charges and bond orders, in the DFT code, 7 runs (2 to 13 atoms): 8 to 46 s each on 4 vCPUs (AMD EPYC).", "CCSD(T) in a triple-zeta basis, and MP2 in a quadruple-zeta one, in the DFT code, 3 runs (10 to 11 atoms): 14 to 15 s each on 8 vCPUs (AMD EPYC).", "CCSD(T) in a triple-zeta basis, and MP2 in a quadruple-zeta one, in the DFT code, 3 runs (2 to 3 atoms): 3 to 4 s each on 4 vCPUs (AMD EPYC).", "search for the saddle point, with the learned potential OrbMol-v2 (13 atoms): 112 s on 4 vCPUs (Intel Xeon).", "PBE0-D3(BJ) saddle search and vibrations, in the DFT code (13 atoms): 256 s on 4 vCPUs (AMD EPYC).", "ωB97M-V saddle search, relaxations and vibrations, in the DFT code (10 atoms): 126 s on 8 vCPUs (AMD EPYC).", "CCSD(T) in a triple-zeta basis, and MP2 in a quadruple-zeta one, in the DFT code (13 atoms): 25 s on 16 vCPUs (AMD EPYC)."]}